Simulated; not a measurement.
{"formula": "C18H20Cl6N2Si2", "space_group": "P-1", "property": "relaxed structure and formation energy", "method": {"name": "r²SCAN+rVV10", "program": "dft", "known_error": "On molecular and organic crystals with hydrogen in our tests, none with a Hubbard U, it put 14 formation energies 0.1 eV per atom below their measured enthalpies, and made volumes 5% too small, on average. Its competing phases and elements may have used any of our builds. Put on one zero, their energies agreed within 0.13 meV per atom in nine of ten, but about one magnetic run in fifty ended in another state."}, "notes": ["The hull is built from a list of measured and predicted phases of these elements, in the same method. Most of those were relaxed by a learned potential and then loosely by DFT, which in a few left the potential's cell as it was.", "The formation energy leaves out zero-point energy, which matters with so much hydrogen.", "The cohesive energy is relative to free atoms, and not to free molecules.", "An organic compound can lie far above the hull and still keep, since its bonds change only over high barriers.", "The groups are judged by their atoms' distances, and leave out bonds to metals.", "A label such as H1 counts that element's sites, in the structure's order.", "The formation energy is relative to N₂ molecules, H₂ molecules, diamond Si, graphite and Cl₂ molecules.", "Our list of phases has no other structure of this formula, so none was compared.", "In a crystal of molecules, the gap in r²SCAN+rVV10 was typically 35 to 45% narrower than by G₀W₀ in our tests."], "values": {"formation_energy_eV_per_atom": -0.293, "energy_above_hull_meV_per_atom": 148, "cohesive_energy_eV_per_atom": 4.72, "band_gap_eV": 3.27, "gap_is_direct": false, "least_direct_gap_eV": 3.3, "density_g_per_cm3": 1.54, "volume_Å3_per_atom": 11.95, "magnetic_order": "none", "covalent_groups_of_non_metals_per_formula_unit": {"C18H20Cl6N2Si2": 1}, "dimensions_of_bonding": 0, "is_polar": false, "nearest_neighbours_Å": {"H–C": 1.08, "C–C": 1.34, "N–C": 1.41, "N–Si": 1.7, "Si–Cl": 2.03}, "neighbours": {"N": "2 C at 1.41 and 1.44 Å (120° apart) and 1 Si at 1.70 Å", "H1, H2, H3, H4, H5, H6, H7, H8, H9 and H10": "1 C at 1.08 to 1.10 Å", "Si": "1 N at 1.70 Å and 3 Cl (1 at 2.03 and 2 at 2.04 Å) [SiNCl₃ tetrahedron]", "C1": "2 C at 1.40 Å and 1 N at 1.44 Å", "C2 and C6": "3 C at 1.39 to 1.50 Å", "C3": "1 H at 1.09 Å, 1 C at 1.34 Å and 1 N at 1.41 Å (C–C–N 124°)", "C4 and C5": "3 H at 1.09 to 1.10 Å and 1 C at 1.50 Å", "C7, C8 and C9": "1 H at 1.08 Å and 2 C at 1.39 to 1.40 Å (C–C–C 120 to 121°)", "Cl1, Cl2 and Cl3": "1 Si at 2.03 to 2.04 Å"}, "lowest_mixture_of_other_formulas": [{"formula": "CH4", "space_group": "I-43m", "share_of_atoms": 0.417, "formation_energy_eV_per_atom": -0.258, "structure_is_from": "the Materials Project"}, {"formula": "C", "share_of_atoms": 0.292}, {"formula": "NH4Cl", "space_group": "P-43m", "share_of_atoms": 0.125, "formation_energy_eV_per_atom": -0.706, "structure_is_from": "the Materials Project"}, {"formula": "SiCl4", "space_group": "P2_1/c", "share_of_atoms": 0.104, "formation_energy_eV_per_atom": -1.5, "structure_is_from": "the Materials Project"}, {"formula": "SiNCl", "space_group": "Pca2_1", "share_of_atoms": 0.062, "formation_energy_eV_per_atom": -1.423, "structure_is_from": "Alexandria"}], "energy_above_that_mixture_meV_per_atom": 148}, "measured": ["Measured at an unlisted temperature: a = 8.186 Å, b = 8.425 Å, c = 10.607 Å, α = 74.58°, β = 80.00° and γ = 62.24° (Yang et al., Acta Crystallographica E, 2009; COD 2221045). The relaxed volume is 7.9% smaller. In the measured cell, the relaxed fractional coordinates put every atom but H within 0.23 Å of its measured place, and every H within 0.35 Å. A measured place of H is often rough, above all where it was found with X-rays, which hardly see H and put it too near the atom that it is bonded to.", "Measured: volume 12.98 Å³/atom (273 K, diffraction)."], "structure": {"cell": {"a": 7.775, "b": 8.193, "c": 10.504, "alpha": 75.67, "beta": 79.47, "gamma": 62.57}, "sites": [["N", "2i", 0.1335, 0.3718, 0.1516], ["H", "2i", 0.0023, 0.3581, 0.6336], ["H", "2i", 0.0507, 0.923, 0.1906], ["H", "2i", 0.0719, 0.2999, 0.7958], ["H", "2i", 0.082, 0.1039, 0.0703], ["H", "2i", 0.1569, 0.9996, 0.6172], ["H", "2i", 0.2082, 0.4787, 0.9561], ["H", "2i", 0.249, 0.972, 0.1908], ["H", "2i", 0.2504, 0.2365, 0.6629], ["H", "2i", 0.3315, 0.4742, 0.5038], ["H", "2i", 0.3461, 0.7776, 0.4655], ["Si", "2i", 0.3584, 0.3021, 0.1994], ["C", "2i", 0.0126, 0.6588, 0.7532], ["C", "2i", 0.0264, 0.8274, 0.7372], ["C", "2i", 0.0883, 0.465, 0.0217], ["C", "2i", 0.0946, 0.0356, 0.1739], ["C", "2i", 0.1115, 0.3457, 0.6928], ["C", "2i", 0.1251, 0.5273, 0.6726], ["C", "2i", 0.1489, 0.8673, 0.6331], ["C", "2i", 0.246, 0.5726, 0.5692], ["C", "2i", 0.2551, 0.7425, 0.5481], ["Cl", "2i", 0.365, 0.1637, 0.3887], ["Cl", "2i", 0.42, 0.5222, 0.1864], ["Cl", "2i", 0.4271, 0.8737, 0.9125]], "relaxed_in": "r²SCAN+rVV10", "before_relaxation": {"source": "a measured one from the Crystallography Open Database", "space_group": "P-1", "cell": {"a": 8.186, "b": 8.425, "c": 10.607, "alpha": 74.58, "beta": 80, "gamma": 62.24}, "sites": [["N", "2i", 0.1308, 0.3729, 0.1525], ["H", "2i", 0.0312, 0.3619, 0.6334], ["H", "2i", 0.0426, 0.9569, 0.1838], ["H", "2i", 0.0541, 0.3239, 0.7838], ["H", "2i", 0.0917, 0.1064, 0.0858], ["H", "2i", 0.1535, 0.9665, 0.6294], ["H", "2i", 0.1729, 0.4875, 0.9625], ["H", "2i", 0.2172, 0.9774, 0.2026], ["H", "2i", 0.229, 0.2549, 0.6878], ["H", "2i", 0.313, 0.4897, 0.5284], ["H", "2i", 0.3294, 0.762, 0.4958], ["Si", "2i", 0.3454, 0.3031, 0.1972], ["C", "2i", 0.0078, 0.6591, 0.7548], ["C", "2i", 0.0237, 0.8213, 0.7393], ["C", "2i", 0.082, 0.4686, 0.0214], ["C", "2i", 0.0925, 0.0424, 0.1755], ["C", "2i", 0.1071, 0.3515, 0.6976], ["C", "2i", 0.1181, 0.5301, 0.6782], ["C", "2i", 0.1436, 0.8577, 0.642], ["C", "2i", 0.2389, 0.5727, 0.5811], ["C", "2i", 0.2502, 0.7346, 0.5622], ["Cl", "2i", 0.3669, 0.159, 0.3833], ["Cl", "2i", 0.4038, 0.5146, 0.185], ["Cl", "2i", 0.4575, 0.857, 0.9171]]}}, "notes_on_the_results": {"notes": ["DFT reaches this structure both by itself and after a learned potential has taken the relaxation's first steps. No distortion of lower symmetry was looked for, except any that an order of spins or orbitals brings, so the crystal may be unstable against one.", "Its volume ends 8% smaller than in the measured structure from which it began. The calculation leaves out thermal and zero-point expansion.", "The strongest bonds, judged by their lengths, form separate H₂₀Si₂C₁₈N₂Cl₆ groups, and the shortest contact between those is H–H at 2.39 Å. Between atoms other than H it is Cl–Cl at 3.25 Å.", "No moments survive from a start with parallel spins.", "The band gap is indirect, from the zone-boundary point k = (0, 0.5, 0) to the zone-boundary point k = (0.5, 0.5, 0). The least direct gap lies at the zone-boundary point k = (0.5, 0.5, 0). Here k is in the reciprocal axes of the conventional cell."]}, "run_times": {"relaxation_and_ground_state": ["The learned potential PET-MAD, first guess at the structure, which DFT may not use (48 atoms): 33 s on 4 vCPUs (AMD EPYC).", "r²SCAN+rVV10 single point, 2 runs (48 atoms, 18 k-points, spin-polarised): 12 s each on 16 vCPUs (AMD EPYC).", "r²SCAN+rVV10 relaxation, 5 runs (48 atoms): from 11 s (18 k-points, 2 steps) to 34 s (18 k-points, 14 steps) on 16 vCPUs (AMD EPYC), summing to 1.7 min.", "r²SCAN+rVV10 single point with band energies, 2 runs (48 atoms, 18 k-points): 14 s (bands at 45 k-points) and 24 s (bands at 87 k-points) on 16 vCPUs (AMD EPYC).", "Together these used 45 vCPU-minutes."]}}